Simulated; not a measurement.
{"formula": "Rh12IrPt3", "space_group": "P4/mmm", "property": "Bader charges", "method": {"name": "r²SCAN, with Bader's analysis of the density", "program": "our DFT code", "known_error": "In our tests on over 100 crystals, our DFT code's and VASP's mean charges of an element differed by 0.01 e in the median, and by about 0.3 e at most, in perchlorates, where our DFT code's match a calculation with all the electrons."}, "notes": ["A Bader charge is not an oxidation state: in a salt it's usually smaller, and in an alloy it also counts how the atoms share the space.", "Our own script averages the atoms' charges, and gives any maximum of the density on a bond between two like atoms of a non-metal or metalloid to those atoms.", "Electrons between the atoms, as in an electride, count as an atom's unless the density has a maximum there.", "The values leave out spin–orbit coupling."], "structure": {"cell": {"a": 3.828, "c": 15.325}, "sites": [["Rh", "1a", 0, 0, 0], ["Rh", "1b", 0, 0, 0.5], ["Rh", "2g", 0, 0, 0.2488], ["Rh", "4i", 0, 0.5, 0.1223], ["Rh", "4i", 0, 0.5, 0.375], ["Ir", "1c", 0.5, 0.5, 0], ["Pt", "1d", 0.5, 0.5, 0.5], ["Pt", "2h", 0.5, 0.5, 0.2499]], "relaxed_in": "r²SCAN", "starting_structure": "a calculated one from the Alexandria database"}, "values": {"mean_charges_e": {"Rh": 0.09, "Ir": -0.14, "Pt": -0.32}, "mean_basin_volumes_Å3": {"Rh": 13.5, "Ir": 15.2, "Pt": 15.8}}, "ground_state": {"method": "r²SCAN", "program": "our DFT code", "energy_above_hull_meV_per_atom": 3, "magnetic_order": "none"}, "run_times": {"this_property": ["Our DFT code, r²SCAN single point with Bader charges (16 atoms, 864 k-points): 18 s on 16 vCPUs (AMD EPYC)."]}}